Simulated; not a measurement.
{"formula": "Y3(SeO3)4F", "space_group": "P6_3", "property": "electric field gradients and quadrupole couplings", "method": {"name": "r²SCAN", "program": "dft", "known_error": "In our tests on 74 crystals, 83 quadrupole couplings of various elements lay typically 10% from the measured ones, and within 25% four times in five, though small ones can be far off."}, "notes": ["The gradients are for atoms at rest. Vzz is the tensor's principal value of largest size. A coupling is the size of eQVzz/h, for the isotope's tabulated quadrupole moment Q (Stone, IAEA, INDC(NDS)-0833, 2021). A site's number counts its element's sites in the structure's order.", "The remaining notes are on the crystal's structure and ground state.", "The gap in r²SCAN is typically 20 to 30% too narrow, by our tests."], "structure": {"cell": {"a": 10.061, "c": 7.198}, "sites": [["Y", "6c", 0.0704, 0.5249, 0], ["Se", "2b", "1/3", "2/3", 0.594], ["Se", "6c", 0.1371, 0.3013, 0.277], ["O", "6c", 0.0879, 0.4423, 0.2959], ["O", "6c", 0.0834, 0.7229, 0.435], ["O", "6c", 0.1315, 0.769, 0.071], ["O", "6c", 0.1607, 0.5454, 0.6988], ["F", "2b", "1/3", "2/3", 0.0298]], "relaxed_in": "r²SCAN", "starting_structure": "a guess, made by putting other elements into another crystal's structure, and relaxing or resizing it with learned potentials"}, "values": {"sites": {"Y": {"Vzz_1e21_V_per_m2": 6.03, "asymmetry": 0.39}, "Se1": {"Vzz_1e21_V_per_m2": -37.2, "asymmetry": 0.0}, "Se2": {"Vzz_1e21_V_per_m2": -36.9, "asymmetry": 0.09}, "O1": {"Vzz_1e21_V_per_m2": 13.6, "asymmetry": 0.22, "Vzz_axis": "at right angles to c (towards a neighbouring Se)", "isotope": "17O", "quadrupole_coupling_size_MHz": 8.41, "highest_NQR_line_MHz": 2.5}, "O2": {"Vzz_1e21_V_per_m2": 13.6, "asymmetry": 0.15, "Vzz_axis": "towards a neighbouring Se", "isotope": "17O", "quadrupole_coupling_size_MHz": 8.4, "highest_NQR_line_MHz": 2.51}, "O3": {"Vzz_1e21_V_per_m2": 13.7, "asymmetry": 0.19, "Vzz_axis": "towards a neighbouring Se", "isotope": "17O", "quadrupole_coupling_size_MHz": 8.49, "highest_NQR_line_MHz": 2.53}, "O4": {"Vzz_1e21_V_per_m2": 14.0, "asymmetry": 0.2, "Vzz_axis": "towards a neighbouring Se", "isotope": "17O", "quadrupole_coupling_size_MHz": 8.65, "highest_NQR_line_MHz": 2.58}, "F": {"Vzz_1e21_V_per_m2": -3.68, "asymmetry": 0.0}}}, "ground_state": {"method": "r²SCAN", "program": "dft", "energy_above_hull_meV_per_atom": 0, "magnetic_order": "none"}, "notes_on_the_results": {"notes": ["By Löwdin's projections, O1's p orbital along the axis of Vzz holds 1.41 electrons, and the two across it 1.78 each on average; O3's p orbital along the axis of Vzz holds 1.41 electrons, and the two across it 1.79 each on average; O4's p orbital along the axis of Vzz holds 1.40 electrons, and the two across it 1.79 each on average. These counts move charge from anions to cations, so they compare only between sites with like neighbours, and to about 0.03 electron. In our tests such counts followed large changes of a gradient, but not always those of about 10%."]}, "run_times": {"this_property": ["r²SCAN single point with electric field gradients (40 atoms, 96 k-points): 24 s on 16 vCPUs (AMD EPYC).", "r²SCAN single point (40 atoms, 96 k-points): 34 s on 16 vCPUs (AMD EPYC).", "Together these used 15 vCPU-minutes."]}}